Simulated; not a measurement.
{"formula": "LaGaOSe2", "space_group": "Pca2_1", "property": "Pockels effect", "method": {"name": "r²SCAN perturbation theory for χ⁽²⁾, the Raman tensors, the Born charges and the vibrations at Γ, in a clamped cell at 0 K and at low optical frequency", "program": "The DFT code, with our own scripts for combining those by Veithen, Gonze and Ghosez's formula", "known_error": "In our tests on ten bulk crystals with gaps over 1.5 eV in r²SCAN, a main entry was typically 16% from the measured one and 0.6 to 1.3 times it, but three or four times off against films of AlN and GaN, and other entries were rougher."}, "notes": ["r is in Voigt's notation, with x, y and z along a, b and c. Symmetry gives the entries that aren't listed, and all change sign in the inverted crystal.", "Each largest value is over all polarisations of the light and directions of the field. The field's sense, which isn't given, is the one that makes r positive, and its parts' signs follow that.", "A field E changes the refractive index n by −n³rE/2.", "The remaining notes are on the crystal's structure and ground state.", "The gap in r²SCAN is typically 20 to 30% too narrow, by our tests."], "values": {"largest_r_pm_per_V": 1.57, "largest_n3r_pm_per_V": 25.0, "largest_n3r_over_the_permittivity_along_the_field_pm_per_V": 1.49, "of_the_largest_r": {"light_polarised": "along c", "field": "along c", "electrons_part_pm_per_V": 1.68, "ions_part_pm_per_V": -0.11, "clamped_permittivity_along_the_field": 16.8, "vibrations_that_give_most": [{"frequency_cm-1": 218, "part_pm_per_V": -0.71, "kinetic_energy": "51% on Ga and 49% on Se"}, {"frequency_cm-1": 46, "part_pm_per_V": -0.57, "kinetic_energy": "41% on La, 29% on Se and 26% on Ga"}, {"frequency_cm-1": 96, "part_pm_per_V": 0.42, "kinetic_energy": "73% on Se and 19% on La"}]}, "r_pm_per_V": {"r33": 1.57, "r42": -0.68, "r51": -0.63, "r13": -0.56, "r23": -0.41}, "electrons_parts_pm_per_V": {"r33": 1.68, "r42": -0.47, "r51": -0.42, "r13": -0.44, "r23": -0.46}, "ions_parts_pm_per_V": {"r33": -0.11, "r42": -0.21, "r51": -0.21, "r13": -0.12, "r23": 0.04}, "refractive_indices_for_light_polarised": {"along a": 2.462, "along b": 2.551, "along c": 2.517}}, "structure": {"cell": {"a": 6, "b": 12.294, "c": 5.978}, "sites": [["La", "4a", 0.0025, 0.0953, 0], ["Ga", "4a", 0.0787, 0.3985, 0.4099], ["O", "4a", 0.2507, 0.9986, 0.7469], ["Se", "4a", 0.0068, 0.7795, 1.0021], ["Se", "4a", 0.0279, 0.4155, 1.0062]], "relaxed_in": "r²SCAN", "starting_structure": "a calculated one from the Materials Project"}, "ground_state": {"method": "r²SCAN", "program": "dft", "energy_above_hull_meV_per_atom": 0, "magnetic_order": "none"}, "notes_on_the_results": {"notes": ["The electrons' response keeps r²SCAN's own gap, which is about 2.1 eV on its k-mesh, though a mesh can miss the band edges. The cell is clamped, as above its acoustic resonances, so the part that a piezoelectric strain adds is left out.", "The product n³r is largest for about the same light and field as r.", "The ratio of n³r to the clamped permittivity along the field is largest for about the same light and field as r."]}, "run_times": {"this_property": ["r²SCAN DFPT Raman tensors and χ⁽²⁾ with their ground state (20 atoms, 32 k-points, further k-points of its own for the field's response): 7.9 min on 16 vCPUs (Intel Xeon).", "r²SCAN DFPT Γ-point phonons, permittivity and Born charges with their ground state (20 atoms, 48 k-points, further k-points of its own for the field's response): 3.5 min on 16 vCPUs (AMD EPYC).", "Together these used 3.0 vCPU-hours."]}}